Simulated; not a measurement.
{"formula": "CsRbSiO3", "space_group": "C2/m", "property": "band gap", "method": {"name": "HSE06, without phonons or spin–orbit coupling, but for the values that name the coupling", "program": "dft", "known_error": "In our tests on crystals other than halides to which it gave 4 to 6 eV, HSE06 missed 14 measured band gaps by 0.4 eV on average, nearly always too narrow, and 28 edges of absorption by as much, either way."}, "notes": ["Coordinates of k are in the reciprocal axes of the conventional cell."], "values": {"band_gap_eV": 5.58, "gap_type": "indirect", "valence_top_at": "zone-boundary point k = (1, 0, −0.5)", "conduction_bottom_at": "Γ", "least_direct_gap_eV": 5.72, "least_direct_gap_at": "Γ", "band_gap_with_spin_orbit_eV": 5.58}, "structure": {"cell": {"a": 11.723, "b": 6.134, "c": 8.411, "beta": 128.94}, "sites": [["Cs", "4i", 0.192, 0, 0.7935], ["Rb", "4i", 0.4367, 0, 0.6601], ["Si", "4i", 0.1165, 0, 0.1767], ["O", "4g", 0, 0.1951, 0], ["O", "4i", 0.119, 0, 0.3683], ["O", "4i", 0.2719, 0, 0.2252]], "relaxed_in": "r²SCAN", "starting_structure": "a calculated one from the Open Quantum Materials Database"}, "ground_state": {"method": "r²SCAN", "program": "dft", "energy_above_hull_meV_per_atom": 16, "band_gap_eV": 4.64, "magnetic_order": "none"}, "notes_on_the_results": {"notes": ["Spin–orbit coupling doesn't change the gap in r²SCAN on this structure, and so is taken not to change HSE06's."]}, "run_times": {"this_property": ["HSE06 single point with band energies (12 atoms, 3×3×3 k-mesh, bands at 5 k-points): 18 s on 16 vCPUs (Intel Xeon).", "r²SCAN+SOC single point with band energies (12 atoms, 45 k-points, with a search for the band edges over many further k-points): 7 s on 16 vCPUs (AMD EPYC).", "Together these used 6.7 vCPU-minutes.", "Of these, the runs added for a study of the band edges with spin–orbit coupling (methods run: r²SCAN+SOC) used 1.9 vCPU-minutes.", "A calculation may also rest on runs that weren't added for it."]}}